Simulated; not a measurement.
{"material": "amorphous SiO₂/largely crystalline HfO₂ with an oxide layer of 75% Sc and 25% V", "family": "dipole layers between amorphous silica and largely crystalline hafnia", "design": {"dopant": "V", "codopant": "Sc", "share": 75}, "added_cations_1e14_per_cm2": {"Sc": 5.44, "V": 1.81}, "method": "Learned potentials made this structure. NEP89 quenched the two films, and PET-MAD relaxed them, and then, with every mass set to 25 u, melted the middle of the stack at 5000 K, held it at 3200 K for 4.5 ps, cooled it to 1400 K in 9 ps and then to 100 K, and relaxed it. r²SCAN at 500 eV (PAW, Γ point, dipole correction) then relaxed it for up to 12 steps, towards 0.12 eV/Å. Atoms tagged 0 stayed where the potentials put them, and those tagged 2 moved as one body. The undoped stacks' and crystalline oxides' values were calculated beforehand in the DFT code, with the same PAW files. A threshold shift is the vacuum step of a blank, which is the same stack with a layer of HfO₂, less this stack's.", "check_against_measurements": "This method missed its check: for six elements, differences between mean shifts were 0.32 V off, where 0.25 was allowed and predicting no change gives 0.44. That supports a large change's direction, and not its size. The other quantities are unchecked. Measured with Sc alone, in other stacks: −0.05 V for a whole film of its oxide, with fixed charge taken out (Adachi et al., ECS Transactions 11(4), 157, 2007). No measured shift was compared for V.", "limits": "There is no silicon channel, gate metal or fixed charge, and the layer was put at the interface by hand. The potentials have no explicit long-range electrostatics. PET-MAD's energies favour large dipoles more than r²SCAN's do, so it probably exaggerates differences between layers. The slab's free faces can set its gap. The melt's height is fixed by an assumed volume for each oxide, which the added thickness mostly repeats.", "note": "This is one small glass. Its step scatters from glass to glass by 0.6 to 1.2 V, depending on the layer, so only the mean of many is a prediction. A state's shares are as the DFT code divides it among the atoms, and another division would give other shares.", "zero_of_the_shifts": "The blank only adds HfO₂ to HfO₂, which should shift nothing, yet its vacuum step lies 0.26 ± 0.05 V from that of the stack with no layer, for an unknown cause. So the zero of these shifts is unsure by about that much, and those from the blank were mostly more negative than the measured ones. This layer's mean shift is negative from the blank and positive from the stack with no layer, so the calculation doesn't show which way it moves a threshold.", "threshold_shift_of_all_cells_V": {"mean": -0.195, "standard_error": 0.083, "cells": 126, "mean_from_the_stack_with_no_layer": 0.074}, "r2SCAN": {"vacuum_step_hafnia_less_silica_eV": -0.908, "slab_gap_eV": 2.533, "highest_filled_state_shares": {"O": 0.94, "Si": 0.01, "Hf": 0.01, "Sc": 0.04, "V": 0.0}, "lowest_empty_state_shares": {"O": 0.27, "Si": 0.0, "Hf": 0.01, "Sc": 0.02, "V": 0.69}, "threshold_shift_V": -0.68, "largest_force_left_eV_per_angstrom": 0.869, "dopants": {"Sc": {"effective_coordination_number": 4.82, "oxygen_bond_angstrom": 2.064, "share_of_its_oxygens_on_Si": 0.42, "share_of_its_oxygens_on_Hf": 0.46}, "V": {"effective_coordination_number": 3.4, "oxygen_bond_angstrom": 1.716, "share_of_its_oxygens_on_Si": 0.25, "share_of_its_oxygens_on_Hf": 0.12}}, "Si_O_Si_bridges": 39, "oxygens_on_one_Si": 17, "O_O_bonds": 0}, "structure_from_the_learned_potentials": {"cell_angstrom": [10.5, 10.5, 29.0], "elements": "O Si O O Si O O O O O O O Si Si O O Si Si O O Si O O O O O O Si Si O Si Si O Si Si Si O Si O O O Si Si O O O O O Si Si O O Si Si O O O O O O Si O O O O Si O O O O Si O O O O Hf O O Hf O O O O O O O Hf O O O O O O Hf O O O O Hf O O O Hf Hf O O Hf Hf O O O O O O O O Hf O Hf O Hf Hf O Hf O Hf O Hf O Hf Hf O Hf O O Hf O Hf Hf O O Hf O Hf O Sc O Sc Sc V Sc O O Sc O O O O O Sc O O O O O V", "tags": "1110101000100111000001001001111110110001010111110001001000010100101100101222221122111122212121221122121111222111111212221222212121112121222112111111111111111111111111", "positions_angstrom": [[2.56, 5.58, 10.052], [2.2, 9.218, 16.501], [0.041, 1.626, 10.869], [10.174, 3.996, 5.267], [5.049, 2.319, 14.562], [6.128, 1.006, 5.745], [5.539, 1.205, 10.536], [4.032, 7.667, 8.369], [0.287, 7.834, 7.583], [8.171, 8.088, 7.933], [4.89, 2.412, 12.893], [9.475, 1.37, 5.659], [5.433, 10.312, 6.64], [3.053, 4.156, 9.526], [9.498, 8.612, 9.961], [8.432, 7.975, 12.293], [9.619, 8.668, 8.333], [2.504, 10.096, 6.901], [2.319, 4.42, 5.646], [2.261, 8.677, 6.099], [0.765, 8.012, 6.039], [7.179, 7.144, 10.056], [1.303, 0.606, 6.528], [10.314, 9.224, 5.428], [3.033, 6.139, 12.589], [5.412, 8.695, 6.322], [7.575, 3.194, 5.569], [2.236, 6.623, 11.266], [5.632, 10.027, 11.2], [4.306, 3.542, 10.438], [7.384, 8.487, 16.264], [9.145, 2.405, 10.42], [9.768, 3.825, 9.843], [4.936, 7.294, 7.065], [4.334, 2.228, 11.384], [1.447, 2.446, 11.12], [6.409, 2.52, 7.872], [6.594, 1.3, 8.933], [6.242, 6.45, 7.512], [1.86, 3.081, 9.664], [8.523, 5.543, 8.491], [8.082, 8.315, 10.797], [10.264, 0.127, 6.312], [8.102, 1.483, 9.475], [1.306, 3.542, 12.289], [1.411, 0.165, 16.543], [0.729, 6.602, 11.891], [7.127, 9.66, 10.751], [9.132, 2.937, 5.976], [0.816, 5.0, 5.9], [6.099, 10.469, 8.122], [2.411, 8.054, 10.51], [6.217, 2.586, 6.246], [9.75, 4.507, 8.365], [5.789, 7.99, 16.238], [9.269, 3.171, 7.58], [0.504, 5.069, 7.498], [4.152, 6.164, 6.188], [0.719, 6.55, 5.335], [4.537, 9.385, 10.25], [3.755, 4.588, 6.419], [2.85, 1.55, 11.428], [2.544, 9.824, 8.493], [3.454, 4.271, 7.982], [1.498, 0.918, 19.646], [7.463, 6.754, 8.504], [8.236, 7.304, 15.484], [8.175, 2.74, 11.632], [3.888, 0.28, 6.499], [4.923, 3.544, 5.92], [3.352, 8.724, 9.397], [9.679, 10.195, 7.775], [1.415, 4.154, 19.879], [2.775, 2.476, 21.712], [0.05, 2.468, 21.907], [4.18, 7.717, 22.203], [2.808, 0.719, 23.664], [8.059, 0.719, 23.664], [10.469, 4.325, 18.464], [6.542, 7.683, 19.841], [0.043, 5.964, 21.912], [8.053, 4.218, 23.678], [9.174, 5.907, 18.151], [6.586, 2.421, 17.858], [1.716, 2.07, 14.878], [4.788, 0.861, 15.207], [9.426, 4.214, 22.203], [2.804, 4.216, 23.673], [0.369, 0.713, 23.722], [9.25, 2.15, 14.469], [2.767, 5.962, 21.715], [3.28, 9.043, 15.299], [8.017, 5.962, 21.717], [7.744, 6.015, 19.587], [8.026, 2.478, 21.717], [0.05, 9.462, 21.904], [6.673, 0.815, 19.921], [3.978, 2.555, 18.03], [1.517, 2.467, 23.295], [8.056, 7.715, 23.668], [1.342, 2.788, 17.607], [5.615, 7.722, 23.733], [10.436, 7.57, 18.204], [0.054, 0.872, 18.135], [1.168, 5.873, 18.046], [9.204, 4.205, 20.091], [4.18, 4.218, 22.202], [6.768, 2.47, 23.3], [5.296, 9.467, 21.911], [5.318, 9.863, 12.75], [9.173, 0.738, 19.849], [9.076, 7.754, 20.022], [3.991, 4.215, 20.068], [10.338, 6.1, 14.318], [3.954, 0.744, 20.026], [0.365, 7.716, 23.727], [5.248, 4.288, 18.419], [5.619, 0.718, 23.725], [9.431, 7.713, 22.2], [5.612, 4.218, 23.731], [7.634, 9.341, 19.562], [4.185, 0.72, 22.199], [2.804, 7.715, 23.67], [6.763, 5.967, 23.303], [5.301, 2.471, 21.91], [7.893, 2.471, 19.618], [5.293, 5.97, 21.916], [2.222, 9.386, 19.692], [2.774, 9.466, 21.714], [2.57, 5.98, 19.576], [5.157, 9.492, 14.764], [6.6, 2.698, 14.824], [1.516, 9.463, 23.295], [5.94, 9.584, 18.249], [8.026, 9.466, 21.715], [2.63, 2.542, 19.576], [0.362, 4.214, 23.729], [9.436, 0.714, 22.197], [6.766, 9.467, 23.297], [4.058, 3.324, 15.368], [3.807, 7.739, 20.02], [1.512, 5.962, 23.299], [1.054, 8.078, 16.578], [5.267, 0.886, 18.527], [6.418, 5.896, 18.023], [10.176, 7.884, 13.122], [7.891, 5.248, 13.605], [1.5, 5.15, 13.404], [8.199, 2.252, 16.237], [8.763, 5.725, 14.947], [0.081, 0.628, 14.903], [3.151, 9.226, 17.89], [0.153, 9.595, 13.788], [5.11, 7.593, 18.284], [1.754, 4.559, 15.438], [8.288, 8.638, 17.647], [9.251, 2.664, 18.052], [0.346, 9.497, 18.718], [7.135, 9.786, 15.322], [8.003, 3.222, 13.449], [3.915, 5.836, 18.082], [8.75, 4.361, 15.94], [1.294, 7.583, 19.817], [6.665, 4.162, 19.85], [9.328, 0.624, 16.55], [2.336, 3.113, 15.96]]}, "structure_after_r2SCAN": {"cell_angstrom": [10.5, 10.5, 29.0], "elements": "O Si O O Si O O O O O O O Si Si O O Si Si O O Si O O O O O O Si Si O Si Si O Si Si Si O Si O O O Si Si O O O O O Si Si O O Si Si O O O O O O Si O O O O Si O O O O Si O O O O Hf O O Hf O O O O O O O Hf O O O O O O Hf O O O O Hf O O O Hf Hf O O Hf Hf O O O O O O O O Hf O Hf O Hf Hf O Hf O Hf O Hf O Hf Hf O Hf O O Hf O Hf Hf O O Hf O Hf O Sc O Sc Sc V Sc O O Sc O O O O O Sc O O O O O V", "tags": "1110101000100111000001001001111110110001010111110001001000010100101100101222221122111122212121221122121111222111111212221222212121112121222112111111111111111111111111", "positions_angstrom": [[2.436, 5.526, 9.996], [2.391, 8.906, 15.922], [0.026, 1.564, 10.787], [10.174, 3.996, 5.267], [5.314, 2.113, 14.378], [6.128, 1.006, 5.745], [5.562, 1.181, 10.422], [4.032, 7.667, 8.369], [0.287, 7.834, 7.583], [8.171, 8.088, 7.933], [4.812, 2.223, 12.811], [9.475, 1.37, 5.659], [5.433, 10.312, 6.64], [3.003, 4.122, 9.5], [9.553, 8.564, 9.947], [8.498, 7.989, 12.289], [9.619, 8.668, 8.333], [2.504, 10.096, 6.901], [2.319, 4.42, 5.646], [2.261, 8.677, 6.099], [0.765, 8.012, 6.039], [7.218, 7.116, 10.068], [1.303, 0.606, 6.528], [10.314, 9.224, 5.428], [3.139, 6.05, 12.444], [5.412, 8.695, 6.322], [7.575, 3.194, 5.569], [2.218, 6.57, 11.233], [5.708, 10.004, 11.053], [4.245, 3.503, 10.419], [7.802, 8.493, 15.758], [9.157, 2.413, 10.392], [9.833, 3.814, 9.82], [4.936, 7.294, 7.065], [4.302, 2.15, 11.293], [1.457, 2.334, 10.986], [6.409, 2.52, 7.872], [6.594, 1.3, 8.933], [6.242, 6.45, 7.512], [1.847, 3.0, 9.54], [8.523, 5.543, 8.491], [8.149, 8.286, 10.79], [10.264, 0.127, 6.312], [8.1, 1.489, 9.47], [1.386, 3.408, 12.179], [1.782, -0.09, 16.044], [0.767, 6.455, 11.98], [7.193, 9.631, 10.612], [9.132, 2.937, 5.976], [0.816, 5.0, 5.9], [6.099, 10.469, 8.122], [2.372, 8.012, 10.482], [6.217, 2.586, 6.246], [9.75, 4.507, 8.365], [6.295, 7.816, 15.55], [9.269, 3.171, 7.58], [0.504, 5.069, 7.498], [4.152, 6.164, 6.188], [0.719, 6.55, 5.335], [4.526, 9.356, 10.237], [3.755, 4.588, 6.419], [2.849, 1.413, 11.243], [2.544, 9.824, 8.493], [3.454, 4.271, 7.982], [1.672, 0.558, 19.115], [7.463, 6.754, 8.504], [8.867, 7.445, 15.092], [8.213, 2.882, 11.571], [3.888, 0.28, 6.499], [4.923, 3.544, 5.92], [3.327, 8.704, 9.396], [9.679, 10.195, 7.775], [1.518, 3.85, 19.229], [2.962, 2.149, 21.054], [0.236, 2.141, 21.248], [4.366, 7.391, 21.544], [2.994, 0.392, 23.005], [8.246, 0.393, 23.005], [10.575, 3.971, 17.756], [6.684, 7.308, 19.184], [0.23, 5.638, 21.253], [8.24, 3.892, 23.019], [9.221, 5.653, 17.225], [6.649, 2.101, 17.244], [2.358, 1.85, 14.436], [5.019, 0.7, 15.196], [9.613, 3.888, 21.544], [2.99, 3.89, 23.014], [0.556, 0.386, 23.063], [9.571, 1.88, 14.094], [2.954, 5.635, 21.057], [3.518, 8.769, 14.746], [8.204, 5.635, 21.058], [7.896, 5.686, 18.891], [8.213, 2.151, 21.058], [0.237, 9.136, 21.245], [6.802, 0.487, 19.211], [3.939, 2.232, 17.355], [1.704, 2.14, 22.636], [8.243, 7.389, 23.009], [1.415, 2.423, 17.095], [5.802, 7.395, 23.074], [10.592, 7.294, 17.596], [0.224, 0.532, 17.628], [1.232, 5.571, 17.459], [9.342, 3.975, 19.365], [4.366, 3.892, 21.543], [6.955, 2.144, 22.641], [5.483, 9.14, 21.252], [5.489, 9.877, 12.611], [9.332, 0.382, 19.298], [9.25, 7.346, 19.365], [4.151, 3.863, 19.376], [10.425, 5.57, 14.351], [4.135, 0.456, 19.357], [0.552, 7.389, 23.069], [5.387, 3.968, 17.645], [5.806, 0.392, 23.066], [9.618, 7.387, 21.541], [5.799, 3.892, 23.072], [7.688, 9.056, 19.022], [4.372, 0.394, 21.54], [2.991, 7.388, 23.011], [6.95, 5.641, 22.644], [5.487, 2.144, 21.251], [7.979, 2.136, 18.97], [5.48, 5.643, 21.258], [2.427, 9.039, 19.073], [2.961, 9.139, 21.056], [2.714, 5.638, 18.935], [5.364, 9.34, 14.504], [6.886, 2.302, 14.32], [1.703, 9.136, 22.636], [5.982, 9.241, 17.645], [8.213, 9.139, 21.056], [2.722, 2.231, 18.99], [0.549, 3.887, 23.07], [9.623, 0.388, 21.538], [6.953, 9.14, 22.638], [4.594, 3.246, 15.292], [3.994, 7.388, 19.389], [1.699, 5.636, 22.64], [1.205, 7.802, 15.895], [5.342, 0.574, 17.784], [6.556, 5.583, 17.286], [10.186, 7.72, 13.282], [7.863, 5.31, 13.851], [1.692, 4.989, 13.317], [8.355, 1.458, 15.637], [8.909, 5.463, 15.144], [0.549, 0.486, 14.381], [3.35, 8.756, 17.28], [0.495, 9.421, 13.338], [5.256, 7.267, 17.65], [2.214, 4.301, 15.232], [8.511, 8.559, 17.23], [9.354, 2.179, 17.476], [0.592, 9.148, 18.112], [7.419, 9.936, 15.109], [8.337, 3.3, 13.426], [4.033, 5.53, 17.43], [8.891, 3.828, 15.616], [1.47, 7.245, 19.206], [6.808, 3.869, 19.124], [9.765, 0.109, 15.936], [2.759, 2.816, 15.688]]}, "run_times": ["melt and quench of 2 cells with the learned potential PET-MAD, 64 runs (166 atoms): 2,687 to 6,491 s each on 4 vCPUs (AMD EPYC, Intel Xeon).", "r²SCAN relaxation, 128 runs (166 atoms): 112 to 1,077 s each on 16 vCPUs (AMD EPYC, Intel Xeon).", "HSE06 single point, 4 runs (166 atoms): 555 to 1,062 s each on 16 vCPUs (AMD EPYC, Intel Xeon)."]}